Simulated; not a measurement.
{"material": "amorphous SiO₂/largely crystalline HfO₂ with an oxide layer of 50% Ta and 50% Y", "family": "dipole layers between amorphous silica and largely crystalline hafnia", "design": {"dopant": "Y", "codopant": "Ta", "share": 50}, "added_cations_1e14_per_cm2": {"Ta": 3.63, "Y": 3.63}, "method": "Learned potentials made this structure. NEP89 quenched the two films, and PET-MAD relaxed them, and then, with every mass set to 25 u, melted the middle of the stack at 5000 K, held it at 3200 K for 4.5 ps, cooled it to 1400 K in 9 ps and then to 100 K, and relaxed it. r²SCAN at 500 eV (PAW, Γ point, dipole correction) then relaxed it for up to 12 steps, towards 0.12 eV/Å. Atoms tagged 0 stayed where the potentials put them, and those tagged 2 moved as one body. The undoped stacks' and crystalline oxides' values were calculated beforehand in the DFT code, with the same PAW files. A threshold shift is the vacuum step of a blank, which is the same stack with a layer of HfO₂, less this stack's.", "check_against_measurements": "This method missed its check: for six elements, differences between mean shifts were 0.32 V off, where 0.25 was allowed and predicting no change gives 0.44. That supports a large change's direction, and not its size. The other quantities are unchecked. Measured with Y alone, in other stacks: −0.14 V for 0.1 nm of its oxide, and −0.22 V for 0.7 nm (Zheng et al., IEEE Transactions on Electron Devices, 2022).", "limits": "There is no silicon channel, gate metal or fixed charge, and the layer was put at the interface by hand. The potentials have no explicit long-range electrostatics. PET-MAD's energies favour large dipoles more than r²SCAN's do, so it probably exaggerates differences between layers. The slab's free faces can set its gap. The melt's height is fixed by an assumed volume for each oxide, which the added thickness mostly repeats.", "note": "This is one small glass. Its step scatters from glass to glass by 0.6 to 1.2 V, depending on the layer, so only the mean of many is a prediction. A state's shares are as the DFT code divides it among the atoms, and another division would give other shares.", "zero_of_the_shifts": "The blank only adds HfO₂ to HfO₂, which should shift nothing, yet its vacuum step lies 0.26 ± 0.05 V from that of the stack with no layer, for an unknown cause. So the zero of these shifts is unsure by about that much, and those from the blank were mostly more negative than the measured ones. This layer's mean shift is negative from the blank and positive from the stack with no layer, so the calculation doesn't show which way it moves a threshold.", "threshold_shift_of_all_cells_V": {"mean": -0.255, "standard_error": 0.076, "cells": 125, "mean_from_the_stack_with_no_layer": 0.014}, "r2SCAN": {"vacuum_step_hafnia_less_silica_eV": -1.293, "slab_gap_eV": 3.993, "highest_filled_state_shares": {"Si": 0.0, "O": 0.95, "Hf": 0.04, "Ta": 0.0, "Y": 0.0}, "lowest_empty_state_shares": {"Si": 0.0, "O": 0.38, "Hf": 0.18, "Ta": 0.44, "Y": 0.0}, "threshold_shift_V": -0.323, "largest_force_left_eV_per_angstrom": 0.115, "dopants": {"Ta": {"effective_coordination_number": 4.92, "oxygen_bond_angstrom": 1.956, "share_of_its_oxygens_on_Si": 0.1, "share_of_its_oxygens_on_Hf": 0.71}, "Y": {"effective_coordination_number": 5.78, "oxygen_bond_angstrom": 2.307, "share_of_its_oxygens_on_Si": 0.42, "share_of_its_oxygens_on_Hf": 0.42}}, "Si_O_Si_bridges": 45, "oxygens_on_one_Si": 6, "O_O_bonds": 0}, "structure_from_the_learned_potentials": {"cell_angstrom": [10.5, 10.5, 29.0], "elements": "Si O Si O O O O O O Si O O O O Si Si O Si O Si O O O O Si O Si Si O O Si O O Si Si Si O O O Si O Si O O O Si Si Si Si O O O O O O O O O O O Si Si O O Si O O Si O O O O Hf O O O O O O O O O O O Hf Hf Hf O Hf O O O O O Hf Hf O O Hf O Hf O O O Hf O O O O Hf Hf O O Hf O O O O Hf Hf O O Hf Hf O O Hf O O Hf O O O Hf Hf O O O Hf O Hf O Hf O Ta Y O Ta O Y O O Y O O O O O O O O O O O Y Ta O Ta", "tags": "111010101100101011100001100001100000100110101101111001101110001000011100111121222112111212221112212122221211222122212111211211122111122112212222111111111111111111111111", "positions_angstrom": [[6.226, 9.785, 10.703], [0.134, 0.701, 10.323], [2.603, 8.51, 11.596], [9.895, 1.526, 6.12], [6.239, 2.62, 12.2], [2.95, 8.216, 5.398], [3.911, 8.324, 12.552], [3.954, 6.67, 8.823], [0.955, 1.577, 12.65], [0.385, 0.229, 11.901], [7.539, 0.433, 5.352], [5.524, 9.154, 5.323], [1.618, 7.194, 11.638], [8.316, 4.594, 7.764], [5.261, 8.822, 13.348], [4.426, 3.384, 8.646], [3.622, 2.025, 12.329], [7.247, 4.511, 8.966], [1.87, 2.571, 10.398], [0.412, 2.685, 6.663], [1.203, 8.597, 7.309], [1.874, 0.763, 8.287], [1.94, 2.366, 6.247], [7.454, 5.924, 9.787], [8.251, 6.169, 11.193], [10.326, 4.081, 6.098], [7.068, 9.426, 5.793], [8.041, 10.284, 8.393], [0.317, 2.795, 8.292], [5.582, 8.564, 9.865], [2.098, 2.533, 12.01], [9.375, 7.399, 7.343], [2.1, 6.208, 6.892], [9.219, 7.242, 5.726], [4.06, 9.236, 6.053], [2.875, 1.327, 7.097], [3.623, 0.098, 16.644], [3.12, 4.274, 8.318], [8.546, 5.795, 5.401], [7.627, 3.372, 11.749], [6.152, 7.675, 14.174], [1.636, 7.568, 6.12], [8.212, 7.578, 11.858], [5.764, 4.244, 8.293], [7.616, 3.38, 10.102], [4.952, 2.045, 11.39], [8.265, 1.59, 6.229], [4.224, 8.246, 9.065], [0.602, 6.733, 10.448], [4.589, 3.066, 10.205], [7.612, 10.166, 9.942], [0.289, 7.352, 5.193], [3.415, 0.221, 6.054], [9.919, 5.798, 11.1], [3.034, 8.76, 10.044], [9.588, 9.929, 8.057], [8.867, 2.746, 12.53], [5.258, 0.596, 10.732], [9.644, 10.203, 12.774], [7.849, 1.303, 7.807], [10.303, 8.498, 8.107], [2.657, 5.803, 8.367], [1.434, 5.854, 9.404], [7.112, 9.356, 7.425], [8.732, 4.411, 6.22], [4.313, 8.902, 7.604], [8.168, 8.371, 5.192], [0.992, 1.695, 9.329], [1.668, 9.74, 11.999], [10.48, 8.007, 9.651], [4.19, 2.051, 7.743], [7.878, 3.098, 5.727], [6.026, 7.271, 19.67], [7.278, 2.05, 15.788], [7.647, 6.044, 20.082], [0.031, 4.802, 17.283], [0.543, 4.43, 23.807], [1.676, 8.887, 17.212], [4.045, 4.43, 23.807], [0.544, 9.679, 23.808], [9.296, 2.02, 21.798], [1.724, 1.326, 17.787], [0.692, 8.602, 20.051], [7.545, 9.678, 23.807], [6.863, 3.513, 17.079], [3.985, 5.179, 18.283], [3.919, 8.693, 17.257], [4.046, 9.678, 23.807], [2.178, 7.448, 19.731], [5.796, 9.996, 21.988], [5.793, 2.022, 21.798], [9.296, 9.995, 21.987], [7.43, 1.158, 20.051], [3.191, 3.266, 18.419], [3.004, 4.378, 14.526], [2.294, 8.528, 23.378], [4.042, 7.238, 23.745], [5.707, 3.957, 18.839], [9.296, 3.279, 23.38], [5.5, 1.737, 17.638], [4.045, 5.863, 22.277], [7.547, 4.429, 23.808], [7.547, 7.237, 23.748], [4.046, 1.988, 23.755], [9.322, 1.529, 19.375], [2.295, 4.747, 21.989], [3.922, 8.5, 19.262], [5.371, 6.715, 17.784], [9.296, 4.743, 21.985], [5.795, 3.278, 23.381], [9.296, 8.527, 23.379], [9.506, 9.973, 18.622], [0.545, 7.237, 23.752], [4.046, 0.616, 22.282], [2.289, 7.274, 21.794], [4.069, 6.01, 20.161], [0.546, 1.988, 23.753], [0.613, 5.867, 20.188], [9.637, 5.043, 19.065], [9.252, 8.248, 19.73], [2.297, 2.026, 21.8], [9.803, 8.889, 15.962], [0.391, 2.89, 16.695], [2.295, 3.28, 23.382], [2.406, 6.404, 17.985], [7.271, 8.719, 19.739], [2.01, 2.094, 19.691], [5.796, 4.746, 21.99], [5.796, 7.271, 21.796], [5.682, 2.11, 19.674], [0.262, 3.176, 19.327], [3.958, 1.202, 20.087], [5.829, 9.499, 16.886], [7.546, 0.613, 22.28], [0.545, 5.865, 22.278], [4.646, 2.05, 15.301], [2.242, 2.93, 15.769], [7.545, 1.987, 23.75], [0.547, 0.616, 22.281], [9.53, 6.951, 18.262], [7.547, 5.862, 22.278], [9.298, 7.271, 21.796], [5.795, 8.528, 23.378], [2.296, 9.999, 21.991], [3.56, 1.916, 16.838], [9.058, 1.411, 14.321], [7.752, 4.965, 12.208], [0.204, 10.145, 16.971], [1.91, 3.938, 12.797], [0.417, 6.864, 16.356], [8.302, 3.463, 18.47], [0.402, 0.802, 15.494], [8.527, 8.43, 13.833], [9.91, 3.345, 15.051], [6.366, 9.363, 12.256], [4.911, 10.075, 14.286], [9.6, 6.619, 14.482], [3.965, 7.45, 15.701], [4.255, 4.711, 16.293], [7.511, 10.284, 14.752], [9.604, 1.498, 17.397], [1.568, 5.564, 14.871], [6.896, 5.187, 16.009], [0.556, 0.815, 20.223], [10.22, 4.841, 13.521], [5.38, 6.223, 15.373], [4.665, 5.362, 13.9], [5.977, 0.427, 15.678]]}, "structure_after_r2SCAN": {"cell_angstrom": [10.5, 10.5, 29.0], "elements": "Si O Si O O O O O O Si O O O O Si Si O Si O Si O O O O Si O Si Si O O Si O O Si Si Si O O O Si O Si O O O Si Si Si Si O O O O O O O O O O O Si Si O O Si O O Si O O O O Hf O O O O O O O O O O O Hf Hf Hf O Hf O O O O O Hf Hf O O Hf O Hf O O O Hf O O O O Hf Hf O O Hf O O O O Hf Hf O O Hf Hf O O Hf O O Hf O O O Hf Hf O O O Hf O Hf O Hf O Ta Y O Ta O Y O O Y O O O O O O O O O O O Y Ta O Ta", "tags": "111010101100101011100001100001100000100110101101111001101110001000011100111121222112111212221112212122221211222122212111211211122111122112212222111111111111111111111111", "positions_angstrom": [[6.186, 9.834, 10.652], [0.058, 0.755, 10.292], [2.478, 8.548, 11.527], [9.895, 1.526, 6.12], [6.233, 2.625, 12.176], [2.95, 8.216, 5.398], [3.808, 8.436, 12.451], [3.954, 6.67, 8.823], [0.948, 1.602, 12.608], [0.271, 0.305, 11.88], [7.539, 0.433, 5.352], [5.524, 9.154, 5.323], [1.572, 7.18, 11.605], [8.316, 4.594, 7.764], [5.1, 9.018, 13.247], [4.426, 3.384, 8.646], [3.598, 2.029, 12.276], [7.228, 4.54, 8.936], [1.883, 2.559, 10.348], [0.412, 2.685, 6.663], [1.203, 8.597, 7.309], [1.874, 0.763, 8.287], [1.94, 2.366, 6.247], [7.39, 5.972, 9.714], [8.152, 6.244, 11.124], [10.326, 4.081, 6.098], [7.068, 9.426, 5.793], [8.041, 10.284, 8.393], [0.317, 2.795, 8.292], [5.521, 8.59, 9.877], [2.082, 2.544, 11.956], [9.375, 7.399, 7.343], [2.1, 6.208, 6.892], [9.219, 7.242, 5.726], [4.06, 9.236, 6.053], [2.875, 1.327, 7.097], [3.188, 0.296, 16.266], [3.12, 4.274, 8.318], [8.546, 5.795, 5.401], [7.584, 3.435, 11.687], [5.957, 7.924, 14.148], [1.636, 7.568, 6.12], [8.078, 7.672, 11.734], [5.764, 4.244, 8.293], [7.587, 3.411, 10.058], [4.933, 2.071, 11.36], [8.265, 1.59, 6.229], [4.178, 8.255, 9.062], [0.561, 6.729, 10.413], [4.587, 3.13, 10.211], [7.595, 10.174, 9.932], [0.289, 7.352, 5.193], [3.415, 0.221, 6.054], [9.826, 5.851, 11.043], [2.94, 8.776, 9.98], [9.588, 9.929, 8.057], [8.862, 2.846, 12.419], [5.225, 0.648, 10.639], [9.48, 10.364, 12.727], [7.849, 1.303, 7.807], [10.303, 8.498, 8.107], [2.657, 5.803, 8.367], [1.406, 5.85, 9.381], [7.112, 9.356, 7.425], [8.732, 4.411, 6.22], [4.313, 8.902, 7.604], [8.168, 8.371, 5.192], [0.976, 1.693, 9.313], [1.481, 9.719, 11.943], [10.464, 8.025, 9.646], [4.19, 2.051, 7.743], [7.878, 3.098, 5.727], [5.522, 7.639, 19.4], [6.819, 2.364, 15.563], [7.173, 6.379, 19.779], [-0.424, 5.114, 17.011], [0.034, 4.742, 23.506], [1.342, 9.09, 17.189], [3.535, 4.743, 23.506], [0.034, 9.992, 23.507], [8.786, 2.333, 21.497], [1.332, 1.488, 17.576], [0.183, 8.877, 19.793], [7.035, 9.99, 23.506], [6.342, 3.837, 16.817], [3.536, 5.4, 18.072], [3.532, 8.949, 17.004], [3.536, 9.991, 23.506], [1.677, 7.754, 19.392], [5.286, 10.308, 21.687], [5.283, 2.335, 21.497], [8.786, 10.308, 21.686], [6.953, 1.416, 19.762], [2.703, 3.516, 18.165], [2.843, 4.536, 14.376], [1.784, 8.841, 23.077], [3.532, 7.551, 23.444], [5.246, 4.187, 18.656], [8.786, 3.591, 23.079], [5.028, 1.962, 17.371], [3.536, 6.176, 21.976], [7.037, 4.742, 23.507], [7.038, 7.549, 23.447], [3.536, 2.301, 23.454], [8.819, 1.789, 19.029], [1.785, 5.06, 21.688], [3.536, 8.734, 19.024], [4.933, 6.972, 17.519], [8.786, 5.055, 21.684], [5.286, 3.591, 23.08], [8.786, 8.84, 23.078], [9.029, 10.249, 18.331], [0.035, 7.549, 23.451], [3.537, 0.929, 21.981], [1.779, 7.587, 21.493], [3.561, 6.273, 19.885], [0.036, 2.3, 23.452], [0.107, 6.152, 19.878], [9.128, 5.35, 18.751], [8.75, 8.508, 19.448], [1.787, 2.338, 21.499], [9.565, 9.092, 15.734], [0.024, 3.189, 16.574], [1.785, 3.593, 23.081], [1.961, 6.59, 17.707], [6.789, 9.052, 19.469], [1.545, 2.339, 19.424], [5.286, 5.058, 21.689], [5.286, 7.584, 21.495], [5.21, 2.335, 19.401], [-0.194, 3.425, 18.911], [3.47, 1.438, 19.812], [5.431, 9.788, 16.724], [7.036, 0.926, 21.979], [0.035, 6.178, 21.977], [4.185, 2.33, 15.033], [1.852, 3.222, 15.634], [7.035, 2.299, 23.449], [0.037, 0.928, 21.98], [9.066, 7.246, 17.963], [7.038, 6.175, 21.977], [8.788, 7.584, 21.495], [5.285, 8.841, 23.077], [1.786, 10.312, 21.69], [3.141, 2.1, 16.582], [8.777, 1.597, 14.264], [7.652, 5.035, 12.137], [-0.128, 10.382, 16.797], [1.863, 3.989, 12.661], [0.139, 7.073, 16.11], [7.823, 3.701, 18.182], [0.159, 0.976, 15.314], [8.327, 8.605, 13.696], [9.578, 3.555, 14.908], [6.303, 9.478, 12.225], [4.662, 10.337, 14.048], [9.413, 6.787, 14.26], [3.601, 7.702, 15.468], [4.123, 4.837, 16.162], [7.219, 10.509, 14.698], [9.195, 1.723, 17.051], [1.386, 5.716, 14.681], [6.666, 5.543, 15.883], [0.042, 1.122, 19.929], [10.088, 4.971, 13.38], [5.108, 6.52, 15.276], [4.443, 5.625, 13.792], [5.637, 0.686, 15.484]]}, "run_times": ["melt and quench of 2 cells with the learned potential PET-MAD, 64 runs (168 atoms): 2,266 to 6,217 s each on 4 vCPUs (AMD EPYC, Intel Xeon).", "r²SCAN relaxation, 128 runs (168 atoms): 132 to 744 s each on 16 vCPUs (AMD EPYC, Intel Xeon).", "HSE06 single point, 4 runs (168 atoms): 416 to 631 s each on 16 vCPUs (AMD EPYC)."]}